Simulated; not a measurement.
{"formula": "Co3Si4", "space_group": "Pnma", "property": "optical response and colour of a metal", "method": {"name": "r²SCAN", "program": "dft", "known_error": "In our tests on 21 metals, its reflectance near 633 nm missed the measured one by 4 percentage points in the median, but by 19 to 28 in copper, TiN and AuAl₂, and in an earlier test by 38 in VN."}, "notes": ["The spectrum is that of independent particles, without local fields or spin–orbit coupling. The free electrons' damping isn't calculated, but taken as 0.1 eV. The transitions between bands are smeared by 0.1 eV, and their lifetimes, which would smooth peaks and dips, are left out.", "A reflectance is a flat surface's at normal incidence, and the colour is that of its mirror reflection in daylight. They and ε are means over polarisations. The film is free-standing and has that mean ε, and the sunlight is AM1.5G. The sphere is far smaller than the wavelength, and a value for a range is a mean over photon energy.", "The lowest plasmon is taken as the first energy at which ε₁ rises through zero with an ε₂ under 2, or under 5 if that zero is sharp. The strongest peak of energy loss can lie far higher. Over 8 eV ε₁ often grazes zero, so the plasmon can be many eV wide, and another zero could have counted. Its energy hasn't been tested against measurement.", "The remaining notes are on the crystal's structure and ground state.", "r²SCAN puts the magnetic metals Cr, Fe and Co too low in energy beside many of their compounds, so one that has been made can seem unstable, most of all where that element is among its competing phases."], "structure": {"cell": {"a": 17.732, "b": 3.462, "c": 5.426}, "sites": [["Co", "4c", 0.0335, 0.25, 0.1838], ["Co", "4c", 0.1758, 0.25, 0.9982], ["Co", "4c", 0.3228, 0.25, 0.118], ["Si", "4c", 0.1454, 0.25, 0.3879], ["Si", "4c", 0.2672, 0.25, 0.7119], ["Si", "4c", 0.4092, 0.25, 0.4355], ["Si", "4c", 0.4495, 0.25, 0.9814]], "relaxed_in": "r²SCAN", "starting_structure": "a guess, made by putting other elements into another crystal's structure, and relaxing or resizing it with learned potentials"}, "values": {"unscreened_plasma_energy_of_free_electrons_eV": 3.05, "least_unscreened_plasma_energy_over_polarisations_eV": 1.89, "polarisation_of_plasmon_and_onset": "along b", "lowest_plasmon_eV": 20.77, "interband_onset_eV": null, "reflectance_percent": {"450 nm": 45, "550 nm": 46, "633 nm": 49, "650 nm": 49}, "permittivity_at_633_nm": {"ε1": 11, "ε2": 21}, "interband_ε2": {"0.5 eV": 9.4, "0.75 eV": 7.6, "1 eV": 10, "1.25 eV": 13, "1.5 eV": 19, "2 eV": 20, "3 eV": 14, "5 eV": 15}, "colour_CIELAB": {"L*": 74, "a*": 2, "b*": 2, "C*": 3}, "sunlight_absorbed_by_an_opaque_piece_percent": 53, "daylight_through_a_10_nm_film_percent": 25, "width_of_hyperbolic_range_eV": 0.08, "absorption_of_a_small_sphere_in_water_um2_per_um3": {"400 to 700 nm": 11, "700 to 1350 nm": 3.5}, "mean_interband_ε2_from_800_to_2500_nm": 11}, "ground_state": {"method": "r²SCAN", "program": "dft", "energy_above_hull_meV_per_atom": 76, "magnetic_order": "none"}, "notes_on_the_results": {"notes": ["The free electrons' plasma energy is 3.05 eV (1.9 along a, 4.2 along b and 2.6 along c). The plasmon is given for light polarised along b, where the crystal conducts best. That polarisation's ε₁ first rises through zero at 0.84 eV, but with an ε₂ of 13 that is too damped to count as a plasmon. The lowest zero that is sharp, or has little loss, is the plasmon at 20.77 eV.", "Up to 8 eV, the mean ε₂ of the transitions between bands has local peaks of 21 at 1.9 eV and 16 at 5.3 eV. For light polarised along b, the ε₂ of the transitions between bands is already over 1 at 0.3 eV, the lowest energy that is looked at, so no onset is given. A clear window, in which it stays under 1 just above the plasmon, is looked for only where the plasmon lies under 5 eV.", "At 633 nm, depending on the polarisation, it reflects 53% along a, 48% along b and 46% along c, a contrast of 6 points by the unrounded values.", "The absorption of a small sphere of it in water has no strong, clear peak between 0.5 and 5 eV, but rises to 28 μm² per μm³ by 5 eV. The sphere's plasmon needs ε₁ near −3.5 and a small ε₂.", "From 0.59 eV to 0.67 eV the crystal is hyperbolic: ε₁ is negative for one polarisation and positive for another, and in both larger in size than ε₂. The loss matters least at 0.62 eV, where ε is 12 + 8.7i along a, −21 + 17i along b and 9.7 + 8.8i along c. Its lower end is set by the positive ε₁, and just beyond it ε is 10 + 10i along a. Its upper end is set by the negative ε₁, and just beyond it ε is −14 + 14i along b."]}, "run_times": {"this_property": ["r²SCAN single point with independent-particle optics (28 atoms, 196 k-points, 98-point k-mesh for the optics, 303 bands, k·p interpolation between the k-points): 67 s on 16 vCPUs (AMD EPYC)."]}}